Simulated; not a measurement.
{"material": "amorphous SiO₂/largely crystalline HfO₂ with an oxide layer of 50% Ag and 50% V", "family": "dipole layers between amorphous silica and largely crystalline hafnia", "design": {"dopant": "Ag", "codopant": "V", "share": 50}, "added_cations_1e14_per_cm2": {"Ag": 3.63, "V": 3.63}, "method": "Learned potentials made this structure. NEP89 quenched the two films, and PET-MAD relaxed them, and then, with every mass set to 25 u, melted the middle of the stack at 5000 K, held it at 3200 K for 4.5 ps, cooled it to 1400 K in 9 ps and then to 100 K, and relaxed it. r²SCAN at 500 eV (PAW, Γ point, dipole correction) then relaxed it for up to 12 steps, towards 0.12 eV/Å. Atoms tagged 0 stayed where the potentials put them, and those tagged 2 moved as one body. The undoped stacks' and crystalline oxides' values were calculated beforehand in the DFT code, with the same PAW files. A threshold shift is the vacuum step of a blank, which is the same stack with a layer of HfO₂, less this stack's.", "check_against_measurements": "This method missed its check: for six elements, differences between mean shifts were 0.32 V off, where 0.25 was allowed and predicting no change gives 0.44. That supports a large change's direction, and not its size. The other quantities are unchecked. No measured shift was compared for Ag. No measured shift was compared for V.", "limits": "There is no silicon channel, gate metal or fixed charge, and the layer was put at the interface by hand. The potentials have no explicit long-range electrostatics. PET-MAD's energies favour large dipoles more than r²SCAN's do, so it probably exaggerates differences between layers. The slab's free faces can set its gap. The melt's height is fixed by an assumed volume for each oxide, which the added thickness mostly repeats.", "note": "This is one small glass. Its step scatters from glass to glass by 0.6 to 1.2 V, depending on the layer, so only the mean of many is a prediction. A state's shares are as the DFT code divides it among the atoms, and another division would give other shares.", "zero_of_the_shifts": "The blank only adds HfO₂ to HfO₂, which should shift nothing, yet its vacuum step lies 0.26 ± 0.05 V from that of the stack with no layer, for an unknown cause. So the zero of these shifts is unsure by about that much, and those from the blank were mostly more negative than the measured ones.", "threshold_shift_of_all_cells_V": {"mean": -0.588, "standard_error": 0.077, "cells": 123, "mean_from_the_stack_with_no_layer": -0.32}, "r2SCAN": {"vacuum_step_hafnia_less_silica_eV": -0.78, "slab_gap_eV": 2.124, "highest_filled_state_shares": {"O": 0.45, "Si": 0.0, "Hf": 0.04, "V": 0.01, "Ag": 0.5}, "lowest_empty_state_shares": {"O": 0.26, "Si": 0.0, "Hf": 0.04, "V": 0.69, "Ag": 0.01}, "threshold_shift_V": -0.813, "largest_force_left_eV_per_angstrom": 0.09, "dopants": {"Ag": {"effective_coordination_number": 3.15, "oxygen_bond_angstrom": 2.294, "share_of_its_oxygens_on_Si": 0.2, "share_of_its_oxygens_on_Hf": 0.53}, "V": {"effective_coordination_number": 3.82, "oxygen_bond_angstrom": 1.715, "share_of_its_oxygens_on_Si": 0.07, "share_of_its_oxygens_on_Hf": 0.6}}, "Si_O_Si_bridges": 47, "oxygens_on_one_Si": 2, "O_O_bonds": 0}, "structure_from_the_learned_potentials": {"cell_angstrom": [10.5, 10.5, 29.0], "elements": "O O O Si O O Si O O Si Si Si O O Si Si O Si O Si O Si Si Si O O Si O Si O O O Si Si O O Si O O Si O O Si O O O O O O O O O O Si O Si Si O O Si O O O O O O O O Si O O O O O O O Hf Hf Hf Hf Hf Hf O Hf O Hf O O O O Hf O Hf O O O Hf O O Hf O O O O O O Hf Hf O O O O Hf Hf O O O O O O O O O O Hf O O O O O Hf Hf Hf Hf O Hf O Hf O O O O O Hf V V O O O Ag Ag O O V O O V O O O O Ag Ag O", "tags": "10010000100000111011110111110010001010000100001011110011000110000111010121122221211111121222112222112211111121212121211121222121221122221212122111111111111111111111", "positions_angstrom": [[1.883, 6.508, 15.139], [1.394, 6.51, 7.346], [8.62, 4.161, 5.088], [0.443, 6.568, 10.94], [8.257, 10.079, 8.628], [5.277, 7.773, 5.56], [3.845, 8.242, 6.128], [9.301, 0.424, 6.526], [5.037, 8.343, 10.082], [4.896, 7.31, 8.839], [1.675, 0.043, 8.714], [8.517, 4.153, 8.216], [9.757, 8.275, 7.26], [2.667, 0.768, 7.677], [8.455, 9.986, 10.276], [7.055, 2.268, 10.956], [5.711, 2.335, 11.881], [6.628, 7.547, 6.414], [4.266, 5.955, 9.53], [2.688, 0.193, 11.742], [4.05, 2.265, 9.842], [7.397, 7.624, 12.193], [4.367, 3.67, 6.131], [4.636, 8.287, 11.665], [10.023, 9.999, 10.73], [9.86, 5.5, 11.528], [8.372, 4.993, 11.118], [0.558, 7.861, 11.919], [2.022, 5.938, 5.963], [6.277, 7.185, 7.981], [7.929, 8.594, 10.981], [3.202, 4.806, 5.997], [3.911, 0.792, 6.666], [8.727, 9.536, 7.178], [6.549, 2.582, 9.433], [3.847, 7.892, 7.732], [0.07, 9.412, 12.178], [3.892, 2.138, 5.708], [4.679, 3.568, 7.72], [0.535, 7.675, 8.066], [0.061, 2.708, 6.257], [8.047, 3.44, 11.524], [7.195, 4.681, 5.759], [7.486, 8.92, 6.346], [1.434, 8.998, 8.31], [0.747, 5.16, 5.246], [9.534, 9.621, 13.351], [3.81, 9.864, 5.885], [0.001, 7.087, 9.476], [7.722, 0.792, 10.946], [5.942, 8.203, 12.584], [3.151, 1.691, 12.178], [7.202, 4.192, 7.296], [10.064, 4.243, 5.908], [7.289, 6.086, 11.631], [3.445, 5.688, 10.923], [5.148, 2.332, 8.649], [7.341, 6.294, 5.697], [0.371, 0.977, 8.513], [4.191, 2.666, 11.408], [2.289, 0.097, 10.192], [2.702, 7.331, 5.374], [9.688, 4.899, 7.359], [8.979, 2.593, 8.333], [5.714, 4.137, 5.281], [1.843, 5.759, 10.769], [3.84, 4.254, 11.601], [8.275, 5.003, 9.521], [9.943, 1.676, 7.381], [3.824, 6.894, 11.953], [5.21, 1.019, 7.662], [3.849, 9.622, 12.061], [9.949, 0.83, 23.912], [6.701, 7.201, 19.486], [7.77, 1.432, 19.304], [1.2, 3.223, 21.896], [2.952, 4.641, 22.377], [1.2, 1.978, 23.484], [8.205, 7.223, 23.487], [1.241, 3.213, 19.85], [6.452, 4.642, 22.376], [6.478, 0.203, 18.43], [4.758, 9.415, 18.18], [6.653, 6.062, 17.693], [8.692, 3.034, 17.606], [9.85, 0.47, 18.573], [4.808, 6.573, 18.107], [8.211, 8.472, 21.904], [6.675, 1.484, 16.712], [1.201, 5.751, 22.096], [9.952, 9.887, 22.39], [1.203, 8.472, 21.903], [3.165, 0.233, 18.465], [1.393, 10.301, 12.625], [9.956, 8.519, 23.866], [2.951, 8.521, 23.86], [8.201, 1.976, 23.482], [2.949, 3.273, 23.852], [4.965, 1.35, 19.071], [10.149, 5.665, 18.347], [9.95, 3.272, 23.857], [4.7, 0.502, 22.093], [9.933, 9.721, 20.298], [1.208, 9.964, 18.444], [6.336, 3.979, 20.076], [4.433, 3.234, 14.957], [4.487, 3.195, 19.665], [10.462, 3.346, 16.275], [4.703, 5.755, 22.089], [2.626, 1.878, 19.476], [6.449, 3.272, 23.848], [2.94, 4.358, 20.284], [2.949, 9.889, 22.386], [8.28, 3.329, 19.734], [2.956, 6.078, 23.905], [9.861, 5.239, 16.435], [8.203, 0.499, 22.097], [10.032, 4.503, 20.241], [0.899, 4.048, 18.054], [3.042, 9.656, 20.236], [2.951, 0.832, 23.908], [1.067, 7.174, 17.811], [1.199, 0.5, 22.099], [4.698, 3.229, 21.893], [6.45, 9.89, 22.385], [2.254, 9.001, 16.036], [6.453, 6.079, 23.904], [3.35, 1.175, 16.597], [8.207, 3.223, 21.895], [8.204, 5.752, 22.093], [8.254, 8.404, 19.857], [4.676, 8.001, 19.653], [4.699, 1.978, 23.478], [4.704, 7.225, 23.483], [9.952, 6.077, 23.909], [9.952, 4.638, 22.381], [6.489, 9.634, 20.243], [1.203, 7.224, 23.488], [8.701, 2.883, 15.063], [6.454, 8.521, 23.857], [2.86, 7.191, 19.821], [4.702, 8.477, 21.901], [6.448, 0.832, 23.906], [1.27, 8.346, 19.743], [7.51, 2.913, 16.364], [8.386, 8.215, 15.18], [10.138, 2.002, 19.785], [6.579, 4.33, 16.555], [10.08, 8.287, 15.708], [2.966, 5.73, 17.316], [3.478, 5.222, 14.377], [8.169, 7.419, 13.599], [9.928, 7.251, 19.676], [1.235, 7.724, 16.086], [1.834, 3.291, 15.575], [7.516, 7.258, 16.402], [3.431, 2.847, 16.199], [7.67, 9.638, 15.279], [0.024, 1.376, 16.901], [8.299, 9.605, 18.196], [3.992, 3.631, 17.689], [1.156, 0.359, 15.196], [9.103, 0.988, 14.18], [8.205, 5.212, 18.683]]}, "structure_after_r2SCAN": {"cell_angstrom": [10.5, 10.5, 29.0], "elements": "O O O Si O O Si O O Si Si Si O O Si Si O Si O Si O Si Si Si O O Si O Si O O O Si Si O O Si O O Si O O Si O O O O O O O O O O Si O Si Si O O Si O O O O O O O O Si O O O O O O O Hf Hf Hf Hf Hf Hf O Hf O Hf O O O O Hf O Hf O O O Hf O O Hf O O O O O O Hf Hf O O O O Hf Hf O O O O O O O O O O Hf O O O O O Hf Hf Hf Hf O Hf O Hf O O O O O Hf V V O O O Ag Ag O O V O O V O O O O Ag Ag O", "tags": "10010000100000111011110111110010001010000100001011110011000110000111010121122221211111121222112222112211111121212121211121222121221122221212122111111111111111111111", "positions_angstrom": [[2.062, 6.827, 14.674], [1.394, 6.51, 7.346], [8.62, 4.161, 5.088], [0.44, 6.567, 10.938], [8.257, 10.079, 8.628], [5.277, 7.773, 5.56], [3.845, 8.242, 6.128], [9.301, 0.424, 6.526], [5.032, 8.349, 10.075], [4.896, 7.31, 8.839], [1.675, 0.043, 8.714], [8.517, 4.153, 8.216], [9.757, 8.275, 7.26], [2.667, 0.768, 7.677], [8.452, 9.986, 10.261], [7.055, 2.263, 10.944], [5.714, 2.306, 11.867], [6.628, 7.547, 6.414], [4.264, 5.953, 9.508], [2.69, 0.182, 11.732], [4.054, 2.236, 9.838], [7.41, 7.631, 12.158], [4.367, 3.67, 6.131], [4.646, 8.283, 11.659], [10.031, 9.982, 10.669], [9.861, 5.494, 11.521], [8.37, 4.992, 11.118], [0.539, 7.868, 11.906], [2.022, 5.938, 5.963], [6.277, 7.185, 7.981], [7.911, 8.587, 10.922], [3.202, 4.806, 5.997], [3.911, 0.792, 6.666], [8.727, 9.536, 7.178], [6.552, 2.586, 9.423], [3.847, 7.892, 7.732], [0.056, 9.42, 12.126], [3.892, 2.138, 5.708], [4.679, 3.568, 7.72], [0.535, 7.675, 8.066], [0.061, 2.708, 6.257], [8.043, 3.438, 11.512], [7.195, 4.681, 5.759], [7.486, 8.92, 6.346], [1.434, 8.998, 8.31], [0.747, 5.16, 5.246], [9.461, 9.705, 13.23], [3.81, 9.864, 5.885], [0.002, 7.078, 9.47], [7.737, 0.794, 10.94], [5.956, 8.204, 12.571], [3.153, 1.676, 12.173], [7.202, 4.192, 7.296], [10.064, 4.243, 5.908], [7.284, 6.083, 11.627], [3.447, 5.675, 10.896], [5.148, 2.332, 8.649], [7.341, 6.294, 5.697], [0.371, 0.977, 8.513], [4.197, 2.65, 11.403], [2.3, 0.086, 10.183], [2.702, 7.331, 5.374], [9.688, 4.899, 7.359], [8.979, 2.593, 8.333], [5.714, 4.137, 5.281], [1.847, 5.774, 10.767], [3.845, 4.237, 11.542], [8.272, 5.003, 9.52], [9.943, 1.676, 7.381], [3.86, 6.872, 11.933], [5.21, 1.019, 7.662], [3.834, 9.598, 12.06], [10.272, 1.195, 23.492], [6.987, 7.511, 19.203], [8.124, 1.769, 18.837], [1.523, 3.588, 21.477], [3.276, 5.005, 21.958], [1.523, 2.342, 23.064], [8.529, 7.587, 23.068], [1.568, 3.574, 19.436], [6.775, 5.006, 21.957], [6.791, 0.541, 17.97], [5.069, 9.777, 17.767], [6.922, 6.336, 17.425], [8.964, 3.427, 17.175], [10.131, 0.826, 18.194], [5.093, 6.95, 17.754], [8.534, 8.836, 21.485], [6.965, 1.861, 16.297], [1.525, 6.116, 21.677], [10.276, 10.251, 21.97], [1.527, 8.837, 21.484], [3.487, 0.6, 18.069], [1.375, 10.302, 12.592], [10.279, 8.883, 23.447], [3.274, 8.885, 23.44], [8.524, 2.34, 23.062], [3.273, 3.638, 23.433], [5.303, 1.714, 18.635], [10.467, 6.021, 17.932], [10.274, 3.636, 23.438], [5.024, 0.867, 21.674], [10.245, 10.077, 19.885], [1.53, 10.325, 18.024], [6.647, 4.336, 19.597], [4.736, 3.541, 14.554], [4.797, 3.54, 19.255], [10.751, 3.716, 15.847], [5.026, 6.12, 21.669], [2.96, 2.228, 19.109], [6.772, 3.636, 23.428], [3.256, 4.723, 19.861], [3.273, 10.253, 21.967], [8.623, 3.67, 19.321], [3.279, 6.442, 23.486], [10.178, 5.612, 16.024], [8.527, 0.863, 21.678], [10.38, 4.866, 19.832], [1.182, 4.369, 17.629], [3.369, 10.02, 19.825], [3.274, 1.197, 23.489], [1.432, 7.49, 17.416], [1.522, 0.865, 21.68], [5.022, 3.593, 21.474], [6.774, 10.254, 21.966], [2.545, 9.267, 15.572], [6.776, 6.443, 23.485], [3.602, 1.516, 16.198], [8.53, 3.588, 21.476], [8.527, 6.116, 21.674], [8.547, 8.74, 19.441], [4.979, 8.378, 19.272], [5.023, 2.343, 23.058], [5.028, 7.589, 23.064], [10.275, 6.441, 23.49], [10.276, 5.003, 21.962], [6.812, 10.005, 19.814], [1.526, 7.588, 23.069], [8.986, 3.237, 14.638], [6.777, 8.885, 23.438], [3.163, 7.569, 19.461], [5.026, 8.842, 21.482], [6.772, 1.196, 23.487], [1.58, 8.713, 19.33], [7.79, 3.294, 15.934], [8.614, 8.536, 14.949], [10.452, 2.37, 19.389], [6.852, 4.702, 16.153], [10.319, 8.65, 15.462], [3.285, 6.082, 16.913], [3.776, 5.57, 14.158], [8.26, 7.508, 13.513], [10.238, 7.625, 19.236], [1.494, 8.027, 15.683], [2.121, 3.629, 15.149], [7.887, 7.556, 16.244], [3.713, 3.185, 15.79], [7.757, 9.886, 15.101], [0.277, 1.75, 16.508], [8.612, 9.945, 17.791], [4.262, 3.982, 17.274], [1.308, 0.612, 14.933], [9.131, 1.202, 13.929], [8.544, 5.55, 18.333]]}, "run_times": ["melt and quench of 2 cells with the learned potential PET-MAD, 64 runs (164 atoms): 2,254 to 5,257 s each on 4 vCPUs (AMD EPYC, Intel Xeon).", "r²SCAN relaxation, 126 runs (164 atoms): 85 to 1,202 s each on 16 vCPUs (AMD EPYC, Intel Xeon).", "HSE06 single point, 4 runs (164 atoms): 884 to 1,703 s each on 16 vCPUs (Intel Xeon)."]}